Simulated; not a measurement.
{"formula": "In3VO6", "space_group": "R-3", "property": "dielectric response", "method": {"name": "r²SCAN+U (U = 1 eV on V) finite displacements for the vibrations and the Born charges, by forces and Berry phases, and PBEsol+U (U = 2.4 eV on V) perturbation theory for the electronic permittivity, at 0 K, in its magnetic order", "program": "dft", "known_error": "In our tests on magnetic insulators, nearly all with a U, PBEsol's electronic permittivity on its own structures was typically 17% above the measured one (17 crystals, whose mean errors ran from 5 to 40%), and in CrN, where it stood in as it does here, both permittivities were about 35% above those of one measured film."}, "notes": ["Those differ slightly, which adds to the error of any difference between the runs, and can by itself fail a check.", "The indices and the reflectance, at normal incidence, hold well below the gap and above the vibrations, and the polarisability is by Clausius and Mossotti's relation. A single permittivity is a mean over directions, and the single index and the reflectance follow from the mean electronic permittivity. The principal indices are listed lowest first, and the birefringence is their spread.", "Tensors have x along a and y in the plane of a and b, and a Born tensor is that of the atom at its site's listed position, with a row for each direction of the field. An element's sites are numbered in the structure's order.", "The listed frequencies are harmonic, at Γ and transverse, with each degenerate set given once. Stability away from Γ wasn't calculated.", "The remaining notes are on the crystal's structure and ground state.", "In our tests on oxides, the gap in r²SCAN with a U missed measured ones by 0.5 eV on average, and was about as often too wide as too narrow.", "r²SCAN+U can choose the wrong magnetic order, or give one to a crystal that really has none."], "caution": "Some of these results are doubtful; see the notes after them.", "structure": {"cell": {"a": 9.013, "c": 10.575}, "sites": [["In", "18f", 0.0421, 0.2676, 0.2061], ["V", "3a", 0, 0, 0], ["V", "3b", 0, 0, 0.5], ["O", "18f", 0.0246, 0.2061, 0.4023], ["O", "18f", 0.0261, 0.186, 0.8807]], "relaxed_in": "r²SCAN+U (U = 1 eV on V)", "starting_structure": "a calculated one from the Alexandria database"}, "values": {"static_permittivity": 12.4, "electronic_permittivity": 5.3, "ionic_permittivity": 7.1, "refractive_index": 2.3, "principal_refractive_indices": [2.261, 2.323, 2.323], "birefringence": 0.062, "reflectance_below_the_gap": 0.156, "electronic_polarisability_Å3_per_formula_unit": 17.4, "static_permittivity_tensor": [[12.7, 0, 0], [0, 12.7, 0], [0, 0, 11.7]], "electronic_permittivity_tensor": [[5.4, 0, 0], [0, 5.4, 0], [0, 0, 5.11]], "born_charges_e": [{"site": "In", "mean": 3.35, "tensor": [[3.43, 0.02, 0.06], [0.05, 3.4, 0.04], [-0.04, -0.03, 3.23]]}, {"site": "V1", "mean": 3.54, "tensor": [[3.2, -0.07, 0], [0.07, 3.2, 0], [0, 0, 4.22]]}, {"site": "V2", "mean": 3.41, "tensor": [[3.74, 0.11, 0], [-0.11, 3.74, 0], [0, 0, 2.76]]}, {"site": "O1", "mean": -2.24, "tensor": [[-1.92, 0.15, -0.06], [0.14, -2.32, 0.35], [-0.04, 0.43, -2.48]]}, {"site": "O2", "mean": -2.27, "tensor": [[-2.3, 0.2, -0.23], [0.19, -2.6, 0.47], [-0.19, 0.43, -1.91]]}], "infrared_active_frequencies_cm-1": [100, 112, 155, 169, 241, 266, 278, 279, 321, 337, 366, 368, 399, 402, 430, 455, 505, 510, 579, 585], "permittivity_that_each_adds": [0.04, 0.02, 0.03, 0.02, 0.05, 1.01, 0.62, 0.47, 0.07, 0.03, 0.9, 0.52, 1.5, 0.04, 0.69, 0.68, 0.15, 0.11, 0.11, 0.08], "other_optical_frequencies_cm-1": [91, 134, 143, 150, 194, 206, 222, 296, 310, 346, 361, 422, 435, 454, 533, 591, 635, 663], "highest_polar_longitudinal_frequency_cm-1": 636}, "ground_state": {"method": "r²SCAN+U", "program": "dft", "energy_above_hull_meV_per_atom": 31, "magnetic_order": "ferromagnetic", "kind_of_order_is_decided_in_this_method": false}, "notes_on_the_results": {"notes": ["Perturbation theory here doesn't take r²SCAN with spin, so the electronic permittivity is PBEsol+U's, on the same structure. HSE06 gave no electronic permittivity. In HSE06 this magnet came out with no gap, or almost none. Its states weren't searched in that functional, so that needn't be the lowest. So PBEsol stood in for HSE06, with a U of 2.4 eV on V. In our tests PBEsol+U's value was 8 to 34% above HSE06's in seven magnets, and 81% in one with a narrow gap, so it doesn't compare well with another crystal's in HSE06.", "Of the 7.10 that the ions add to the mean permittivity, 1.50 comes from the vibration at 399 cm⁻¹ (kinetic energy 59% O and 38% V), 1.01 from that at 266 cm⁻¹ (39% O, 33% V and 28% In) and 0.90 from that at 366 cm⁻¹ (86% O). The polar vibrations' mean frequency, weighted by what each adds and taken over inverse squares, is 344 cm⁻¹. That leaves out those under 169 cm⁻¹, which together add only 0.09.", "The lowest optical vibration's kinetic energy is 66% O and 34% In, and the highest one's 99% O.", "With so narrow a gap the electronic permittivity can be far off.", "The structure's symmetry forbids piezoelectricity.", "For comparison, the crystal was relaxed again and calculated wholly in PBEsol, with a U of 2.4 eV on V. Its volume there is 0.1% smaller, and its space group is P-1. That gives a mean electronic permittivity of 5.35 and a static one of 12.8, with the lowest vibration at 101 cm⁻¹. That relaxation, and any run in PBEsol with phonons or Berry phases, count in this record's times, but not in its values.", "The remaining notes are on the crystal's structure and ground state.", "The magnetic order is undecided, since the lowest states are too close to rank with confidence.", "The gap depends on the order: in r²SCAN+U and on the same k-points, another state, with a net moment of 1.0 μB per formula unit, has a gap that is 0.13 eV wider."]}, "run_times": {"this_property": ["r²SCAN+U finite-difference Γ-point phonons with their ground state (20 atoms, 160 k-points, spin-polarised): 26 min on 16 vCPUs (AMD EPYC).", "r²SCAN+U single point with Berry-phase polarisation, 21 runs (20 atoms, 6×6×6 k-mesh, spin-polarised): 99 s to 7.6 min each on 16 vCPUs (AMD EPYC), summing to 98 min.", "HSE06 single point (20 atoms, 32 k-points, spin-polarised): 2.0 min on 16 vCPUs (AMD EPYC).", "PBEsol+U single point (20 atoms, 54 k-points, spin-polarised): 40 s on 4 vCPUs (Intel Xeon Platinum 8259CL).", "PBEsol+U search for the lowest filling of the orbitals, 4 runs (20 atoms, spin-polarised, light settings): from 16 s (12 k-points) to 12 min (3×3×3 k-mesh) on 4 vCPUs, summing to 15 min.", "PBEsol+U single point, 11 runs (20 atoms, spin-polarised): from 9 s (3×3×3 k-mesh, light settings) to 61 s (54 k-points) on 4 vCPUs, summing to 4.3 min.", "PBEsol+U single point, 2 runs (20 atoms, spin-polarised): 21 s (160 k-points) and 39 s (192 k-points) on 16 vCPUs (AMD EPYC).", "PBEsol+U single point with band energies, 2 runs (20 atoms, 160 k-points, spin-polarised): 26 s (bands at 14 k-points) and 46 s (bands at 221 k-points) on 16 vCPUs (AMD EPYC).", "PBEsol+U single point with band energies (20 atoms, 150 k-points, bands at 222 k-points, spin-polarised): 4 s on one H100 GPU.", "PBEsol+U single point with band energies (20 atoms, 150 k-points, bands at 14 k-points, spin-polarised): 74 s on 4 vCPUs (Intel Xeon 6975P-C).", "PBEsol+U DFPT permittivity and Born charges with their ground state (20 atoms, 160 k-points, 1,200-point k-mesh for the field's response in a reduced basis, spin-polarised): 26 min on 32 vCPUs (Intel Xeon).", "PBEsol+U relaxation, 2 runs (20 atoms, spin-polarised): 5.8 min (81 k-points, 9 steps) and 9.8 min (90 k-points, 21 steps) on 4 vCPUs.", "PBEsol+U relaxation (20 atoms, 90 k-points, spin-polarised, 4 steps): 5 s on one H100 GPU.", "PBEsol+U relaxation (20 atoms, 150 k-points, spin-polarised, 2 steps): 42 s on 16 vCPUs (AMD EPYC).", "PBEsol+U DFPT Γ-point phonons, permittivity and Born charges with their ground state (20 atoms, 150 k-points, 600-point k-mesh for the field's response in a reduced basis, spin-polarised): 58 min on 32 vCPUs (Intel Xeon).", "Together these used 82 vCPU-hours and 9 s of an H100."]}}